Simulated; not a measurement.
{"formula": "Sb2SeS2", "space_group": "C2/m", "property": "Seebeck coefficient against doping and temperature", "of": {"carriers": "electrons"}, "method": {"name": "Boltzmann equation at a constant relaxation time, on HSE06's bands with spin–orbit coupling, as our own script fitted them to its levels and r²SCAN's", "program": "The DFT code and BoltzTraP2 26.3.1", "known_error": "In our only tests with gaps over 1 eV in r²SCAN, on three oxides and TiCoSb, whose gaps reach 2.2 eV, it fell short of all 14 measured coefficients, typically by a third. Our checks add no k-points between the lines that a note describes, so a value can occasionally be off by several times what they show, above all where many bands cross near an edge, as in a supercell."}, "notes": ["Each mass is that of one parabolic band with as many electrons and the same conductivity or Seebeck coefficient.", "The values without an axis are for grains of all orientations side by side. In so low a symmetry the axes are the conductivity's principal ones, which are found anew at each doping and temperature.", "While one sign of carrier conducts, the coefficient depends on how the relaxation time changes with energy, and not on its length. The second set of values has scattering in proportion to the density of states, which in doped crystals missed measurements by more, nearly always falling short, and sometimes had the wrong sign.", "The highest power factor is sought among the dopings of 10¹⁷ to 10²¹ per cm³ that give the coefficient the carriers' own sign, and leave the Fermi level within 0.5 eV of the gap.", "Doping only moves the Fermi level in the static crystal's bands, which is crude at 10²¹ per cm³. Phonon drag and polarons are left out, and whether the crystal can be so doped or so heated isn't calculated.", "The remaining notes are on the crystal's structure and ground state.", "Without spin–orbit coupling, a narrow gap in r²SCAN+rVV10 of a compound of Sb, Te, Hg or Tl can be too wide as well as too narrow."], "caution": "The crystal's structure or ground state is in some doubt; see the notes after the results.", "structure": {"cell": {"a": 14.634, "b": 3.837, "c": 9.518, "beta": 96.96}, "sites": [["Sb", "4i", 0.0069, 0, 0.2867], ["Sb", "4i", 0.2497, 0, 0.6925], ["Se", "4i", 0.358, 0, 0.4966], ["S", "4i", 0.1495, 0, 0.1654], ["S", "4i", 0.4315, 0, 0.1451]], "relaxed_in": "r²SCAN+rVV10", "starting_structure": "a calculated one from the Alexandria database"}, "values": {"net_doping_per_cm3": [1e+18, 1e+19, 1e+20, 1e+21], "seebeck_coefficient_microvolt_per_K": {"300 K": [-480, -288, -124, -16], "600 K": [-575, -378, -189, -38], "900 K": [-621, -424, -230, -64]}, "seebeck_coefficient_with_scattering_by_density_of_states_microvolt_per_K": {"300 K": [-391, -205, -81, 9], "600 K": [-508, -313, -137, 5], "900 K": [-563, -366, -177, -9]}, "seebeck_coefficient_by_axis_microvolt_per_K": {"best conducting": {"300 K": [-489, -299, -137, -21], "600 K": [-592, -394, -204, -45], "900 K": [-637, -440, -245, -73]}, "second": {"300 K": [-470, -279, -115, -9], "600 K": [-562, -365, -176, -22], "900 K": [-607, -410, -215, -45]}, "third": {"300 K": [-476, -283, -110, -5], "600 K": [-555, -357, -164, -29], "900 K": [-597, -400, -205, -60]}}, "conductivity_over_relaxation_time_1e18_per_ohm_m_s": {"300 K": [0.072, 0.71, 6.6, 39], "600 K": [0.063, 0.63, 6.0, 36], "900 K": [0.054, 0.54, 5.2, 33]}, "conductivity_over_relaxation_time_by_axis_1e18_per_ohm_m_s": {"best conducting": {"300 K": [0.094, 0.93, 9.3, 73], "600 K": [0.092, 0.92, 9.2, 68], "900 K": [0.086, 0.85, 8.4, 61]}, "second": {"300 K": [0.08, 0.78, 6.9, 32], "600 K": [0.064, 0.64, 5.9, 29], "900 K": [0.052, 0.51, 4.8, 26]}, "third": {"300 K": [0.041, 0.41, 3.7, 11], "600 K": [0.033, 0.33, 2.9, 11], "900 K": [0.025, 0.25, 2.3, 11]}}, "undoped_seebeck_coefficient_microvolt_per_K": {"600 K": -278, "900 K": -238}, "undoped_seebeck_coefficient_with_scattering_by_density_of_states_microvolt_per_K": {"600 K": -388, "900 K": -342}, "undoped_seebeck_coefficient_by_axis_microvolt_per_K": {"best conducting": {"600 K": -318, "900 K": -271}, "second": {"600 K": null, "900 K": -81}, "third": {"600 K": -749, "900 K": -458}}, "undoped_conductivity_over_relaxation_time_1e18_per_ohm_m_s": {"600 K": 1.5e-05, "900 K": 0.0022}, "undoped_conductivity_over_relaxation_time_by_axis_1e18_per_ohm_m_s": {"best conducting": {"600 K": 2.1e-05, "900 K": 0.0033}, "second": {"600 K": 1.6e-05, "900 K": 0.0021}, "third": {"600 K": 7.3e-06, "900 K": 0.001}}, "undoped_carriers_of_each_sign_per_cm3": {"600 K": 140000000000000.0, "900 K": 2.5e+16}, "fermi_level_above_the_conduction_band_bottom_eV": {"300 K": [-0.07, -0.01, 0.08, 0.33], "600 K": [-0.21, -0.09, 0.05, 0.31], "900 K": [-0.37, -0.19, 0.0, 0.29]}, "conductivity_mass_in_electron_masses": {"300 K": [0.39, 0.4, 0.43, 0.73], "600 K": [0.45, 0.45, 0.47, 0.78], "900 K": [0.52, 0.52, 0.55, 0.87]}, "seebeck_mass_in_electron_masses": {"300 K": [0.9, 0.93, 1.0, 0.53], "600 K": [0.94, 0.94, 0.94, 0.63], "900 K": [0.9, 0.9, 0.89, 0.73]}, "highest_power_factor_over_relaxation_time_1e10_W_per_m_K2_s": {"300 K": 10, "600 K": 22, "900 K": 30}, "doping_at_that_power_factor_per_cm3": {"300 K": 9e+19, "600 K": 1e+20, "900 K": 2e+20}, "seebeck_coefficient_at_that_power_factor_microvolt_per_K": {"300 K": -134, "600 K": -165, "900 K": -174}, "gap_of_these_bands_eV": 1.36}, "ground_state": {"method": "r²SCAN+rVV10", "program": "dft", "energy_above_hull_meV_per_atom": 57, "magnetic_order": "none"}, "notes_on_the_results": {"notes": ["The bands are r²SCAN's, corrected by a fit to HSE06's own levels at 41 k-points. Near the edges the fit misses a point that is left out of it by about 6 meV, on average.", "The bands have a gap of 1.36 eV, against a gap of 1.07 eV in r²SCAN with spin–orbit coupling.", "Within 0.3 eV of their bottom, the conduction bands have minima at a point near k = (0.8, 0, −0.1) (2 valleys), at a point near k = (0.13, 0, 0.25) (2 valleys, 0.04 eV higher) and at the zone-boundary point k = (1, 0, 0) (one valley, 0.23 eV higher). Here k is in the reciprocal axes of the conventional cell. Valleys with a barrier of under 15 meV between them count as one. Where two bands cross, the interpolation can make the crossing look like a valley.", "The sums count the calculated bands' states within 1.2 eV of the band edges, with BoltzTraP2's limit on the Fermi function's argument (fd._FD_XMAX) set to 60. For the second set, our script finds the mean squared velocity at each energy in bins of 0.005 meV, on up to eight randomly shifted k-meshes.", "BoltzTraP2 interpolated the bands from 1,276 k-points that symmetry leaves distinct, and misses further points near the edges by about 1 meV. The crystal's lattice planes lie up to 9.4 Å apart, so each k-point near a band edge was put on a line of 12 across the zone, at right angles to those planes. As a check, the sums were repeated with lines of half as many, and with a Fourier series that is smoother from one line to the next, each time with other random shifts. That changes the given tables of Seebeck coefficients and conductivities by 4% or less, with a coefficient's size taken as at least 86 μV/K and at most 500. Any that it changes by over 5%, or doesn't give, is null, as is an axis's coefficient wherever its conductivity is. So is any mass or power factor that rests on one, or itself changes by over 10%, or whose best doping isn't settled.", "The undoped values hang on the gap, and the coefficient above all on the assumption that electrons and holes have the same relaxation time. At 600 and 900 K they hold only for a perfect crystal, since a real one's defects can outnumber so few carriers. At 300 K so few carriers cross the gap that they aren't given.", "The remaining notes are on the crystal's structure and ground state.", "The crystal's relaxation began in space group P-1 with 10 atoms in the primitive cell, and ended within 0.03 Å of the higher symmetry of space group C2/m.", "Started from a learned potential's guess instead, DFT relaxes the crystal into another form, with space group C2/m and 25.88 Å³ per atom, which is 13 meV per atom lower, and which the energy above the hull doesn't count."]}, "run_times": {"this_property": ["r²SCAN single point (10 atoms, 36 k-points): 8 s on 4 vCPUs (AMD EPYC).", "r²SCAN single point (10 atoms, 150 k-points): 12 s on 16 vCPUs (AMD EPYC).", "r²SCAN single point with band energies, 2 runs (10 atoms, 36 k-points): 9 s (bands at 155 k-points) and 9 s (bands at 74 k-points) on 16 vCPUs (AMD EPYC).", "r²SCAN single point with band energies, 2 runs (10 atoms, 36 k-points): 10 s (bands at 15 k-points) and 15 s (bands at 30 k-points) on 4 vCPUs (AMD EPYC).", "r²SCAN+SOC single point with band energies, 10 runs (10 atoms, 36 k-points): from 18 s (bands at 4 k-points) to 51 s (bands at 91 k-points) on 16 vCPUs, summing to 6.2 min.", "Gaussian-process model of a hybrid's correction to the bands, 3 runs: 2 to 3 s each on 4 vCPUs (Intel Xeon), summing to 7 s.", "HSE06+SOC single point with band energies, 2 runs (10 atoms, 20 k-points, light settings): 2.6 min (bands at 12 k-points) and 2.9 min (bands at 18 k-points) on 16 vCPUs (Intel Xeon).", "r²SCAN+SOC single point with band energies, 6 runs (10 atoms, 36 k-points): from 61 s to 95 s (both of those: bands at 122 k-points) on 16 vCPUs (Intel Xeon), summing to 7.5 min.", "BoltzTraP2, band interpolation and Boltzmann transport, 3 runs (10 atoms, 9 bands): from 20 s (916 irreducible k-points) to 39 s (1,276 irreducible k-points) on 4 vCPUs (AMD EPYC), summing to 80 s.", "BoltzTraP2, band interpolation and search for valleys (10 atoms, 9 bands, 551 irreducible k-points): 9 s on 4 vCPUs (AMD EPYC).", "Together these used 5.4 vCPU-hours."]}}